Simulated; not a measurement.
{"formula": "SrGa2S4", "space_group": "Fddd", "property": "band gap", "method": {"name": "HSE06, without phonons or spin–orbit coupling, but for the values that name the coupling", "program": "dft", "known_error": "In our tests on 150 semiconductors to which it gave 1 to 4 eV, HSE06 missed the measured gap by 0.3 eV on average, and was up to about 1 eV too narrow in ionic ones."}, "notes": ["HSE06's band edges were sought on its k-mesh, at points where the ground state's bands lie at or near their edges, and where its own levels pointed to a narrower gap. So a place that symmetry doesn't fix is usually taken from those bands, and is only rough.", "Coordinates of k are in the reciprocal axes of the conventional cell."], "values": {"band_gap_eV": 3.99, "gap_type": "indirect, but nearly direct", "valence_top_at": "near k = (0, 0.78, 0)", "conduction_bottom_at": "near k = (0, 0.33, 0)", "least_direct_gap_eV": 4.01, "least_direct_gap_at": "near k = (0, 0.33, 0)", "band_gap_with_spin_orbit_eV": 3.99}, "measured": ["Measured: band gap 4.4 eV (orthorhombic)."], "structure": {"origin_choice": 2, "cell": {"a": 12.257, "b": 20.592, "c": 21.041}, "sites": [["Sr", "8a", 0.125, 0.125, 0.125], ["Sr", "8b", 0.125, 0.125, 0.625], ["Sr", "16g", 0.125, 0.125, 0.3733], ["Ga", "32h", 0.0858, 0.3037, 0.2498], ["Ga", "32h", 0.1235, 0.2627, 0.7505], ["S", "32h", 0.0011, 0, 0.9182], ["S", "32h", 0.0012, 0.2503, 0.6685], ["S", "32h", 0.0062, 0.3451, 0.499], ["S", "32h", 0.0149, 0.0773, 0.751]], "relaxed_in": "r²SCAN", "starting_structure": "a calculated one from the Materials Project"}, "ground_state": {"method": "r²SCAN", "program": "dft", "energy_above_hull_meV_per_atom": 0, "band_gap_eV": 3.27, "magnetic_order": "none"}, "notes_on_the_results": {"notes": ["At their nearest, the two edges' k-points lie 0.13 Å⁻¹ apart.", "Spin–orbit coupling doesn't change the gap in r²SCAN on this structure, and so is taken not to change HSE06's."]}, "run_times": {"this_property": ["HSE06 single point with band energies (56 atoms, 4 k-points, bands at 5 k-points): 1.7 min on 32 vCPUs (Intel Xeon).", "r²SCAN+SOC single point with band energies (56 atoms, 2×2×2 k-mesh, with a search for the band edges over many further k-points): 77 s on 16 vCPUs (AMD EPYC).", "Together these used 75 vCPU-minutes.", "Of these, the runs added for a study of the band edges with spin–orbit coupling (methods run: r²SCAN+SOC) used 21 vCPU-minutes.", "A calculation may also rest on runs that weren't added for it."]}}